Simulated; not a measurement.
{"formula": "La2Ga3Al5", "space_group": "P-4m2", "property": "orbital make-up of the electronic states", "method": {"name": "r²SCAN, with Löwdin's projections of the states", "program": "our DFT code", "known_error": "In our tests on 61 crystals, our DFT code and VASP agreed within 0.05 eV on a centre and 1 point on a share nine times in ten, but another choice of orbitals often changes a share by 10 to 60% of itself, and typically moves a centre by 0.1 eV, or by 0.3 for an early metal's d and 0.7 for a metal's p."}, "notes": ["Our DFT code projects the states on free atoms' orbitals, made orthogonal by Löwdin's method, and our own script averages over energy, so counts and shares are approximate.", "A shell's centre is the mean energy of the middle 80% of its filled states, over all its element's atoms, and its marks are the means around their 10% and 90% points. Its count includes its share of the bonds, so a formally empty shell has one too.", "Energies are from the Fermi level, and states are counted down to −12 eV, or −17 for La 5d, Ga 4s, Ga 4p and Al 3p. A shell may have gaps between its marks, so its centre is a mean and needn't be a level. Weight in a distant band can pull a mark far out, and the centre too.", "Densities of states are of both spins, and are converged to about 5%, except beside narrow peaks and in dips. Those at the Fermi level are averaged over about 0.1 eV, so beside a steep edge they take in its tail.", "The rest of the states lies in shells that aren't named, such as most elements' outer s, or in no orbital, as between the atoms. Most metals' empty p shells aren't projected on, so their neighbours' counts and shares take in part of that weight.", "The d shell of La is wide enough to take in part of the neighbours' states, so its weight in the filled states and at the Fermi level can be too high.", "The f shell of La is empty in the free atom, so its count is mixed in from other states, and its weight in the filled states and at the Fermi level depends much on the projection."], "values": {"filled_shells": {"La 5d": {"electrons_per_atom": 2.2, "centre_eV": -2.53, "lower_mark_eV": -6.9, "upper_mark_eV": -0.3}, "La 4f": {"electrons_per_atom": 0.2, "centre_eV": -1.38, "lower_mark_eV": -4.5, "upper_mark_eV": -0.1}, "Ga 4s": {"electrons_per_atom": 1.0, "centre_eV": -7.07, "lower_mark_eV": -10.0, "upper_mark_eV": -2.4}, "Ga 4p": {"electrons_per_atom": 2.2, "centre_eV": -3.62, "lower_mark_eV": -7.9, "upper_mark_eV": -1.1}, "Al 3p": {"electrons_per_atom": 2.0, "centre_eV": -3.61, "lower_mark_eV": -7.9, "upper_mark_eV": -1.1}}, "states_at_the_fermi_level_per_eV_per_atom": 0.48, "mean_states_per_eV_per_atom_in_ranges_from_the_fermi_level": {"−1.5 to 0 eV": 0.3, "−0.3 to 0 eV": 0.51, "0 to 0.3 eV": 0.43, "0 to 1.5 eV": 0.63}, "shares_at_the_fermi_level_percent": {"La 5d": 34, "Al 3p": 23, "Ga 4p": 13, "Ga 4s": 8, "La 4f": 7, "the rest": 15}, "states_at_the_fermi_level_per_eV_per_atom_of_its_element": {"La 5d": 0.82, "La 4f": 0.18, "Ga 4s": 0.12, "Ga 4p": 0.21, "Al 3p": 0.22}}, "structure": {"cell": {"a": 4.347, "c": 10.969}, "sites": [["La", "2g", 0, 0.5, 0.2515], ["Ga", "1a", 0, 0, 0], ["Ga", "2g", 0, 0.5, 0.8675], ["Al", "1b", 0.5, 0.5, 0], ["Al", "1c", 0.5, 0.5, 0.5], ["Al", "1d", 0, 0, 0.5], ["Al", "2g", 0, 0.5, 0.6373]], "relaxed_in": "r²SCAN", "starting_structure": "a calculated one from the Alexandria database"}, "ground_state": {"method": "r²SCAN", "program": "our DFT code", "energy_above_hull_meV_per_atom": 44, "magnetic_order": "none"}, "notes_on_the_results": {"notes": ["Within 1.5 eV of the Fermi level the density of states, per eV and atom and averaged over about 0.1 eV, is highest (0.98) at the upper end of that range. Within 1.5 eV of the Fermi level it is lowest (0.17) at −0.55 eV.", "The remaining notes are on the crystal's structure and ground state.", "Another structure of this formula, one from Alexandria in space group Ibam, lies 19 meV per atom below the crystal."]}, "run_times": {"this_property": ["Our DFT code, r²SCAN single point with density of states (10 atoms, 256 k-points, 1,350-point k-mesh for the density of states): 41 s on 16 vCPUs (Intel Xeon)."]}}